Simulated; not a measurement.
{"formula": "LaPtAu", "space_group": "C2/m", "property": "relaxed structure and formation energy", "method": {"name": "r²SCAN", "program": "our DFT code", "known_error": "On alloys and other crystals with few anions or none in our tests, it missed measured formation enthalpies by 0.05 eV per atom and volumes by 1.5% on average. Its competing phases and elements may have used any of our builds. Put on one zero, their energies agreed within 0.13 meV per atom in nine of ten, but about one magnetic run in fifty ended in another state."}, "notes": ["The values with spin–orbit coupling rest on a further run, with no atom moved. All the others leave it out. In our tests on six compounds, our DFT code and VASP differed by 0.01 eV per atom on average in the coupling's effect on the formation energy.", "The hull is built from a list of measured and predicted phases of these elements, in the same method. Most of those were relaxed by a learned potential and then loosely by DFT, which in a few left the potential's cell as it was.", "In our tests the cohesive energies of 22 transition metals missed by 0.4 eV per atom on average, and a compound carries its elements' errors in proportion.", "The states at the Fermi level are averaged over about 0.1 eV.", "The formation energy is relative to double hcp La, fcc Pt and fcc Au."], "structure": {"cell": {"a": 10.507, "b": 4.26, "c": 7.458, "beta": 124.69}, "sites": [["La", "4i", 0.0509, 0, 0.2997], ["Pt", "4i", 0.3485, 0, 0.3325], ["Au", "4i", 0.3372, 0, 0.922]], "relaxed_in": "r²SCAN", "before_relaxation": {"source": "a calculated one from the Alexandria database", "space_group": "C2/m", "cell": {"a": 10.486, "b": 4.261, "c": 7.487, "beta": 123.71}, "sites": [["La", "4i", 0.0518, 0, 0.2995], ["Pt", "4i", 0.35, 0, 0.3346], ["Au", "4i", 0.3365, 0, 0.9244]]}}, "values": {"formation_energy_eV_per_atom": -1.022, "energy_above_hull_meV_per_atom": 19, "cohesive_energy_eV_per_atom": 5.37, "band_gap_eV": 0.0, "states_at_fermi_level_per_eV_per_atom": 0.53, "unenhanced_sommerfeld_coefficient_mJ_per_K2_per_mol_of_atoms": 1.24, "density_g_per_cm3": 12.85, "volume_Å3_per_atom": 22.87, "magnetic_order": "none", "formation_energy_with_spin_orbit_eV_per_atom": -0.998, "band_gap_with_spin_orbit_eV": 0.0, "states_at_fermi_level_with_spin_orbit_per_eV_per_atom": 0.53, "dimensions_of_bonding": 3, "is_polar": false, "nearest_neighbours_Å": {"Pt–Pt": 2.71, "Pt–Au": 2.78, "La–Pt": 2.99}, "neighbours": {"La": "5 Pt (1 at 2.99, 2 at 3.12 and 2 at 3.14 Å), 5 Au (2 at 3.21, 2 at 3.30 and 1 at 3.42 Å) and 2 La at 3.70 and 3.96 Å [1 more Au at 3.83 Å]", "Pt": "1 Pt at 2.71 Å, 3 Au (2 at 2.78 and 1 at 3.00 Å) and 5 La (1 at 2.99, 2 at 3.12 and 2 at 3.14 Å)", "Au": "3 Pt (2 at 2.78 and 1 at 3.00 Å), 3 Au (1 at 2.92 and 2 at 3.42 Å) and 5 La (2 at 3.21, 2 at 3.30 and 1 at 3.42 Å)"}, "lowest_mixture_of_other_formulas": [{"formula": "La4Pt3Au5", "space_group": "Pm", "share_of_atoms": 0.8, "formation_energy_eV_per_atom": -1.0, "structure_is_by_analogy": true}, {"formula": "La7Pt16", "space_group": "I-42m", "share_of_atoms": 0.153, "formation_energy_eV_per_atom": -1.148, "structure_is_by_analogy": true}, {"formula": "La3Pt4", "space_group": "R-3", "share_of_atoms": 0.047, "formation_energy_eV_per_atom": -1.23, "structure_is_from": "the Materials Project"}], "energy_above_that_mixture_meV_per_atom": 11}, "notes_on_the_results": {"notes": ["DFT reaches this structure both by itself and after a learned potential has taken the relaxation's first steps. No distortion of lower symmetry was looked for, except any that an order of spins or orbitals brings, so the crystal may be unstable against one.", "The crystal lies 19 meV per atom above another structure of this formula, one from our own calculations in space group Pnma. That structure has a formation energy of −1.041 eV per atom and 22.6 Å³ per atom, and is listed with 12 atoms in its primitive cell. On its own mesh of k-points, that structure's gap is zero in r²SCAN.", "No lower state came from starting with parallel or opposed spins."]}, "run_times": {"relaxation_and_ground_state": ["The learned potential PET-MAD, first guess at the structure, which DFT may not use (6 atoms): 12 s on 4 vCPUs (AMD EPYC).", "Our DFT code, r²SCAN single point, 9 runs (6 atoms): from 12 s (240 k-points, light settings) to 34 s (672 k-points) on 4 vCPUs (Intel Xeon), summing to 3.2 min.", "Our DFT code, r²SCAN single point, 4 runs (12 atoms, spin-polarised, light settings): from 10 s to 36 s (both of those: 128 k-points) on 16 vCPUs, summing to 85 s.", "Our DFT code, r²SCAN relaxation (6 atoms, 288 k-points, 6 steps): 10 s on 16 vCPUs (AMD EPYC).", "Our DFT code, r²SCAN relaxation (6 atoms, 108 k-points, 5 steps): 21 s on 4 vCPUs (Intel Xeon).", "Our DFT code, r²SCAN single point with band energies (6 atoms, 360 k-points, bands at 429 k-points): 11 s on 16 vCPUs (AMD EPYC).", "Our DFT code, r²SCAN single point with density of states (6 atoms, 196 k-points, 1,568-point k-mesh for the density of states): 6 s on 16 vCPUs (AMD EPYC).", "Our DFT code, r²SCAN+SOC single point with density of states (6 atoms, 196 k-points, 1,568-point k-mesh for the density of states): 28 s on 16 vCPUs (AMD EPYC).", "Together these used 53 vCPU-minutes."]}}